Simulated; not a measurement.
{"formula": "Pt2Au", "space_group": "I4/mmm", "property": "optical response and colour of a metal", "method": {"name": "r²SCAN", "program": "dft", "known_error": "In our tests on 21 metals, its reflectance near 633 nm missed the measured one by 4 percentage points in the median, but by 19 to 28 in copper, TiN and AuAl₂, and in an earlier test by 38 in VN."}, "notes": ["The spectrum is that of independent particles, without local fields or spin–orbit coupling. The free electrons' damping isn't calculated, but taken as 0.1 eV. The transitions between bands are smeared by 0.1 eV, and their lifetimes, which would smooth peaks and dips, are left out.", "A reflectance is a flat surface's at normal incidence, and the colour is that of its mirror reflection in daylight. They and ε are means over polarisations. The film is free-standing and has that mean ε, and the sunlight is AM1.5G. The sphere is far smaller than the wavelength, and a value for a range is a mean over photon energy.", "r²SCAN puts the filled d bands of Au too high, so any transitions from them begin too low, in a true metal by some tenths of an eV.", "The lowest plasmon is taken as the first energy at which ε₁ rises through zero with an ε₂ under 2, or under 5 if that zero is sharp."], "caution": "The crystal's structure or ground state is in some doubt; see the notes after the results.", "structure": {"cell": {"a": 2.81, "c": 12.15}, "sites": [["Pt", "4e", 0, 0, 0.3297], ["Au", "2a", 0, 0, 0]], "relaxed_in": "r²SCAN", "starting_structure": "a calculated one from the Alexandria database"}, "values": {"unscreened_plasma_energy_of_free_electrons_eV": 6.38, "least_unscreened_plasma_energy_over_polarisations_eV": 5.76, "polarisation_of_plasmon_and_onset": "across c", "lowest_plasmon_eV": null, "interband_onset_eV": null, "reflectance_percent": {"450 nm": 64, "550 nm": 69, "633 nm": 73, "650 nm": 73}, "permittivity_at_633_nm": {"ε1": -17, "ε2": 20}, "interband_ε2": {"0.5 eV": 97, "0.75 eV": 69, "1 eV": 53, "1.25 eV": 39, "1.5 eV": 29, "2 eV": 19, "3 eV": 11, "5 eV": 4.8}, "plasmonic_quality_−ε1/ε2_at_633_nm": 0.86, "colour_CIELAB": {"L*": 87, "a*": 1, "b*": 4, "C*": 5}, "sunlight_absorbed_by_an_opaque_piece_percent": 26, "daylight_through_a_10_nm_film_percent": 22, "width_of_hyperbolic_range_eV": 0.0, "absorption_of_a_small_sphere_in_water_um2_per_um3": {"400 to 700 nm": 15, "700 to 1350 nm": 2.8}, "mean_interband_ε2_from_800_to_2500_nm": 54}, "ground_state": {"method": "r²SCAN", "program": "dft", "energy_above_hull_meV_per_atom": 51, "magnetic_order": "none"}, "notes_on_the_results": {"notes": ["The free electrons' plasma energy is 6.38 eV (6.7 across c and 5.8 along c). The plasmon is given for light polarised across c, where the crystal conducts best. That polarisation's ε₁ first rises through zero at 5.58 eV, but with an ε₂ of 4.1 that is too damped to count as a plasmon. With such a loss a zero counts only if its width is under a fifth of its energy, and this one's width is 3.81 eV. That polarisation has no plasmon up to 24 eV.", "For light polarised across c, the ε₂ of the transitions between bands is already over 1 at 0.3 eV, the lowest energy that is looked at, so no onset is given.", "At 633 nm, depending on the polarisation, it reflects 75% across c and 68% along c, a contrast of 8 points by the unrounded values.", "The absorption of a small sphere of it in water has no strong, clear peak between 0.5 and 5 eV, but rises to 92 μm² per μm³ by 5 eV. The sphere's plasmon needs ε₁ near −3.5 and a small ε₂.", "From 5.58 eV to 5.73 eV, ε₁ is negative for one polarisation and positive for another. But to count as hyperbolic it has to be larger in size than ε₂ in both, and no such range is 0.05 eV wide. Within that stretch it comes nearest at 5.66 eV, where ε is 0.18 + 4.1i across c and −0.17 + 4.1i along c.", "The remaining notes are on the crystal's structure and ground state.", "Another structure of this formula, one from Alexandria in space group P-3m1, lies 13 meV per atom below the crystal."]}, "run_times": {"this_property": ["r²SCAN single point with independent-particle optics (3 atoms, 1,125 k-points, 56 bands, k·p interpolation between the k-points): 80 s on 4 vCPUs (Intel Xeon)."]}}